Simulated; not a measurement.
{"formula": "Y3NbAl8", "space_group": "R3m", "property": "plasma frequency and Fermi velocity", "method": {"name": "r²SCAN", "program": "The DFT code and BoltzTraP2 26.3.1", "known_error": "In our tests on 28 metals, its plasma frequencies missed the measured ones by 13% in the median and were mostly too high, most of all in the magnets Fe and FeSn, at 1.7 and 2.6 times the measured."}, "notes": ["BoltzTraP2 interpolated the bands from 663 irreducible k-points. The sums over the Fermi surface are at 300 K, without spin–orbit coupling. The plasma frequency is Drude's, unscreened. All electrons are taken to have one mean free path λ, which isn't calculated. Correlations that make electrons heavier are left out."], "structure": {"cell": {"a": 5.432, "c": 26.72}, "sites": [["Y", "3a", 0, 0, 0], ["Y", "3a", 0, 0, 0.1261], ["Y", "3a", 0, 0, 0.5034], ["Nb", "3a", 0, 0, 0.6262], ["Al", "3a", 0, 0, 0.3136], ["Al", "3a", 0, 0, 0.8141], ["Al", "9b", 0.1662, 0.8338, 0.8997], ["Al", "9b", 0.1676, 0.8324, 0.3945]], "relaxed_in": "r²SCAN", "starting_structure": "a calculated one from the Alexandria database"}, "values": {"plasma_frequency_eV": 2.33, "rms_fermi_velocity_1e5_m_per_s": 3.18, "resistivity_times_mean_free_path_1e-16_ohm_m2": 30.1, "lowest_plasma_frequency_eV": 1.89, "highest_plasma_frequency_eV": 2.52, "resistivity_times_mean_free_path_along_best_axis_1e-16_ohm_m2": 25.5, "resistivity_times_mean_free_path_along_worst_axis_1e-16_ohm_m2": 46.7}, "ground_state": {"method": "r²SCAN", "program": "dft", "energy_above_hull_meV_per_atom": 61, "magnetic_order": "none"}, "notes_on_the_results": {"notes": ["The plasma frequency is 2.52 eV in the ab plane and 1.89 along c, with a root mean square of 2.33. On their own k-mesh, these sums have 0.39 states per eV and atom at the Fermi level.", "The resistivity times λ is 25.5 × 10⁻¹⁶ Ω m² in the ab plane and 46.7 along c, with a harmonic mean of 30.1."]}, "run_times": {"this_property": ["r²SCAN single point with band energies (12 atoms, 196 k-points, bands at 48 k-points): 20 s on 4 vCPUs (AMD EPYC).", "r²SCAN single point with band energies, 6 runs (12 atoms, 196 k-points): from 9 s (bands at 98 k-points) to 20 s (bands at 320 k-points) on 16 vCPUs (AMD EPYC), summing to 90 s.", "BoltzTraP2, band interpolation and Boltzmann transport, 4 runs (12 atoms, 5 bands): from 3 s (48 irreducible k-points) to 5 s (663 irreducible k-points) on 4 vCPUs (Intel Xeon), summing to 15 s.", "Together these used 26 vCPU-minutes."]}}